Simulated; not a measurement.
{"molecule": "Mo(C4H6)", "what": "The cross section and rate for the ionisation of (butadiene)molybdenum by electrons, with its polarisability, in the gas", "formula": "C4H6Mo", "ligands": {"C4H6": "butadiene"}, "about": "Each species is calculated as one molecule in vacuum, in its lowest form found. Molecules are chosen to fill series, and some have never been made.", "series": ["The ions of M(C4H6), in the gas", "The ions of MoL (L neutral), in the gas", "The ions of Mo(C4H6)(CO)ₙ, in the gas"], "method": {"structure": "The lowest form found of the neutral, a triplet, from starts that the learned potential OrbMol-v2 proposed. It was relaxed in ωB97X-D3(BJ), in PySCF.", "cross_section": "The binary-encounter-Bethe (BEB) model of Kim and Rudd (Phys. Rev. A 50, 3954), a formula with no fitted constant, on the binding and kinetic energies of Hartree–Fock orbitals from PySCF 2.15.1. Those are in def2-TZVP. The level with the largest share (99%) of the orbital that ωB97X-D3(BJ)'s ion lacks is moved to ωB97M-V's vertical ionisation energy, as is any that lies above that, and the others keep Hartree–Fock's energies, which are often too deep. The rates depend strongly on those levels, so they're rougher than the peak. It's the total over all the ions that a collision gives, but leaves out excitation followed by autoionisation. Orbitals of like energies are listed together. Atoms beyond Ne have that basis uncontracted, and SBKJC core potentials, after Huo and Kim (Chem. Phys. Lett. 319, 576). Ionisation from those cores is left out.", "on_G₀W₀'s_levels": "The same sum, on ωB97X-D3(BJ)'s orbitals in that basis, with their binding energies from PySCF's G₀W₀ (density-fitted, by analytic continuation), and with no level moved. Each estimates a band of the photoelectron spectrum, without spin–orbit coupling, though beyond about 20 eV a real band often breaks up into satellites. Levels that DFT puts deeper than 40 eV only keep DFT's energies, and are marked so. A level's make-up is Löwdin's, in the free atoms' orbitals. Each spin has levels of its own, which only roughly stand for the ion's multiplets.", "dipole_and_polarisability": "ωB97M-V without its VV10 term, in PySCF, with all electrons in x2c-TZVPPall and diffuse functions. The polarisability is the electronic part alone, from the dipole in small static fields."}, "checks_against_measurements": ["On 1 measured peak cross section of a transition metal's compound, BEB on Hartree–Fock's levels is off by 0.30 Å² (2.0%), but that is too few to judge. BEB on G₀W₀'s levels is off by 9.7%.", "The rates, and the cross sections away from the peak, aren't checked.", "On 23 measured first photoelectron bands of transition metals' compounds (mostly closed shells), G₀W₀ is off by a mean of 0.25 eV (2.6%) and at most 0.7 eV, which passes the limit of 5% that was set beforehand. Their deeper levels aren't checked.", "On 16 measured polarisabilities (of hydrides, halides, three metallocenes and OsO4), ωB97M-V is off by a mean of 0.31 Å³ (3.6%), which passes the limit of 6% that was set beforehand, as do its trends. It had no case like this one, so this counts as unchecked."], "doubts": ["Some of these results are doubtful; see the notes after them."], "vertical_ionisation_energy_eV": {"ωB97M-V": 5.99, "PBE0-D3(BJ)": 5.94, "r²SCAN-D4": 5.96, "B2GP-PLYP-D3(BJ)": 6.07, "CCSD(T)": 6.07}, "Hartree–Fock_orbitals_[binding_eV,kinetic_eV,electrons]": [[6.2, 42.7, 1, "moved to the ionisation energy"], [7.9, 33.0, 1], [8.0, 47.3, 1], [8.3, 36.9, 1], [8.4, 48.4, 1], [9.3, 35.1, 1], [9.3, 51.4, 1], [9.7, 33.3, 1], [11.1, 28.7, 1], [11.6, 29.2, 1], [13.4, 33.2, 2], [13.7, 30.1, 2], [14.4, 30.8, 2], [15.5, 29.9, 2], [17.5, 26.5, 2], [19.0, 33.6, 2], [22.7, 35.6, 2], [25.6, 39.0, 2], [28.7, 40.1, 2], [45.7, 50.4, 1], [47.0, 49.2, 2], [50.4, 49.2, 2], [51.4, 48.7, 1], [78.2, 32.8, 1], [81.3, 32.3, 1], [304.7, 435.9, 8]], "BEB_cross_section_Å²": {"8 eV": 0.38, "10 eV": 1.5, "12 eV": 2.95, "15 eV": 5.21, "20 eV": 8.8, "30 eV": 13.4, "50 eV": 16.8, "70 eV": 17.2, "100 eV": 16.4, "200 eV": 12.8, "500 eV": 7.39, "1000 eV": 4.46}, "its_peak": {"eV": 66, "Å²": 17.2}, "BEB_rate_coefficient_for_Maxwellian_electrons_m³_per_s": {"kT = 2 eV": {"value": 1.8e-15, "with_the_methods'_highest_and_lowest_ionisation_energies": [1.7e-15, 1.8e-15]}, "kT = 3 eV": {"value": 8.7e-15, "with_the_methods'_highest_and_lowest_ionisation_energies": [8.6e-15, 8.8e-15]}, "kT = 5 eV": {"value": 3.8e-14, "with_the_methods'_highest_and_lowest_ionisation_energies": [3.8e-14, 3.9e-14]}, "kT = 10 eV": {"value": 1.5e-13, "with_the_methods'_highest_and_lowest_ionisation_energies": [1.5e-13, 1.5e-13]}}, "on_G₀W₀'s_levels": {"G₀W₀_levels_[binding_eV,kinetic_eV,electrons,make-up]": [[5.8, 44.0, 1, "78% Mo 4d"], [6.6, 46.5, 2, "84% Mo 4d"], [7.1, 49.7, 1, "90% Mo 4d"], [7.8, 36.0, 1, "57% C 2p, 34% Mo 4d"], [8.2, 37.9, 1, "49% C 2p, 43% Mo 4d"], [9.1, 35.7, 2, "74% C 2p"], [10.7, 29.7, 2, "81% C 2p"], [12.3, 33.9, 2, "74% C 2p, 20% H 1s"], [12.7, 30.9, 2, "57% C 2p, 36% H 1s"], [13.4, 31.5, 2, "66% C 2p, 28% H 1s"], [14.2, 30.2, 2, "70% C 2p, 22% H 1s"], [16.0, 26.6, 2, "64% C 2p, 25% H 1s"], [17.0, 34.6, 2, "35% C 2p, 34% H 1s"], [19.8, 36.5, 2, "39% C 2s, 31% C 2p"], [22.0, 40.0, 2, "54% C 2s"], [24.4, 40.8, 2, "65% C 2s"], [42.4, 50.0, 2, "98% Mo 4p", "DFT's"], [43.7, 49.4, 3, "98% Mo 4p", "DFT's"], [44.9, 49.0, 1, "97% Mo 4p", "DFT's"], [70.4, 32.9, 2, "96% Mo 4s", "DFT's"], [278.9, 435.5, 8, "99% C 1s", "DFT's"]], "BEB_cross_section_Å²": {"8 eV": 0.909, "10 eV": 2.54, "12 eV": 4.29, "15 eV": 7.08, "20 eV": 11.2, "30 eV": 16.4, "50 eV": 19.8, "70 eV": 20.1, "100 eV": 19.0, "200 eV": 14.6, "500 eV": 8.36, "1000 eV": 5.02}, "its_peak": {"eV": 63, "Å²": 20.1}, "BEB_rate_coefficient_for_Maxwellian_electrons_m³_per_s": {"kT = 2 eV": 2.9e-15, "kT = 3 eV": 1.3e-14, "kT = 5 eV": 5.2e-14, "kT = 10 eV": 1.9e-13}, "agreement": "Its first level, at 5.81 eV, is 3% below ωB97M-V's vertical ionisation energy without its spin–orbit shift. Its peak is 17% above that on Hartree–Fock's levels, and its rate at kT = 3 eV is 47% above theirs."}, "in_ωB97M-V": {"dipole_moment_D": 3.46, "mean_polarisability_Å³": 14.0}, "atoms_in_ωB97X-D3(BJ)_Å": "Mo 0.000 0.000 0.000; C -0.892 1.300 -1.438; C -1.895 0.678 -0.590; C -1.911 -0.750 -0.428; C -0.925 -1.568 -1.113; H -0.821 2.382 -1.344; H -0.746 0.960 -2.463; H -2.534 1.275 0.052; H -2.562 -1.173 0.331; H -0.878 -2.604 -0.778; H -0.774 -1.470 -2.188", "notes_on_the_results": {"doubts": ["The methods disagree on the spin of Mo(C4H6): the quintet is lower in PBE0-D3(BJ) and r²SCAN-D4, by up to 0.14 eV. The relaxed Mo(C4H6) is taken as the triplet in every method."]}, "run_times": ["ωB97X-D3(BJ) relaxations of a neutral species, with its vibrations, and its single points in four functionals and with spin–orbit coupling, and its ions at that structure, its Hartree–Fock orbitals and its dipole in small fields, in PySCF (11 atoms): 1,485 s on 8 vCPUs (AMD EPYC).", "ωB97X-D3(BJ) single points of a neutral and its cation, with the neutral's Hartree–Fock orbitals and G0W0 levels, in PySCF (11 atoms): 119 s on 4 vCPUs (Intel Xeon)."]}